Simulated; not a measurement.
{"formula": "CuCrTiS4", "space_group": "Imma", "property": "electric field gradients and quadrupole couplings", "method": {"name": "r²SCAN", "program": "dft", "known_error": "In our tests on 74 crystals, none a known magnet or with a U, 83 quadrupole couplings lay typically 10% from the measured ones, but small ones can be far off, and in four salts with nearly degenerate d orbitals Fe's Mössbauer splittings were mostly 1.6 to 3 times too large."}, "notes": ["The gradients are for atoms at rest. Vzz is the tensor's principal value of largest size. A coupling is the size of eQVzz/h, for the isotope's tabulated quadrupole moment Q (Stone, IAEA, INDC(NDS)-0833, 2021). A site's number counts its element's sites in the structure's order.", "The gradients are those of the magnetic state, whose order, uneven filling of the orbitals or slight distortion can give a site a gradient or an asymmetry that the structure's symmetry forbids. Where it makes a site's atoms differ, the largest is given. An NQR line leaves out the hyperfine field of that order, which would split it.", "The remaining notes are on the crystal's structure and ground state.", "r²SCAN can give a metal moments that are too large, or that the real one lacks, and can choose the wrong order."], "caution": "Some of these results are doubtful; see the notes after them.", "structure": {"cell": {"a": 6.971, "b": 7.095, "c": 9.914}, "sites": [["Cu", "4e", 0, 0.25, 0.6249], ["Cr", "4a", 0, 0, 0], ["Ti", "4c", 0.25, 0.25, 0.25], ["S", "8h", 0, 0.0101, 0.2441], ["S", "8i", 0.2347, 0.25, 0.0054]], "relaxed_in": "r²SCAN", "starting_structure": "a calculated one from the Materials Project"}, "values": {"sites": {"Cu": {"Vzz_1e21_V_per_m2": -1.34, "asymmetry": 0.69, "Vzz_axis": "along a", "isotope": "63Cu", "quadrupole_coupling_size_MHz": 7.11, "highest_NQR_line_MHz": 3.83}, "Cr": {"Vzz_1e21_V_per_m2": -1.13, "asymmetry": 0.86, "isotope": "53Cr", "quadrupole_coupling_size_MHz": 4.11, "highest_NQR_line_MHz": 2.3}, "Ti": {"Vzz_1e21_V_per_m2": 1.11, "asymmetry": 0.29, "isotope": "49Ti", "quadrupole_coupling_size_MHz": 6.62, "highest_NQR_line_MHz": 1.41}, "S1": {"Vzz_1e21_V_per_m2": 2.01, "asymmetry": 0.94, "isotope": "33S", "quadrupole_coupling_size_MHz": 3.37, "highest_NQR_line_MHz": 1.92}, "S2": {"Vzz_1e21_V_per_m2": -2.7, "asymmetry": 0.31, "isotope": "33S", "quadrupole_coupling_size_MHz": 4.52, "highest_NQR_line_MHz": 2.3}}}, "ground_state": {"method": "r²SCAN", "program": "dft", "energy_above_hull_meV_per_atom": 0, "magnetic_order": "antiferromagnetic"}, "notes_on_the_results": {"notes": ["By Löwdin's projections, Cu's d orbitals hold 9.71 electrons, and dxy + dx²−y² − (dxz + dyz)/2 − dz² is −0.01, with z along the axis of Vzz. These counts move charge from anions to cations, so they compare only between sites with like neighbours, and to about 0.03 electron. A positive imbalance makes Vzz more positive, but uneven p orbitals, which aren't counted, often outweigh it.", "At Cr, Ti, S1 and S2, a coarser mesh of k-points may change the gradient by up to a quarter, or by 0.04 × 10²¹ V/m² where it is small.", "Where the asymmetry is near 1, Vzz's sign and axis say little.", "The remaining notes are on the crystal's structure and ground state.", "The ground state's bands, in r²SCAN, touch or overlap only slightly, and that functional can close a real gap."]}, "run_times": {"this_property": ["r²SCAN single point with electric field gradients, 2 runs (28 atoms, spin-polarised): 60 s (120 k-points) and 1.7 min (216 k-points) on 16 vCPUs (AMD EPYC).", "r²SCAN single point (28 atoms, 192 k-points, spin-polarised): 2.0 min on 16 vCPUs (AMD EPYC).", "Together these used 75 vCPU-minutes."]}}